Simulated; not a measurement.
{"formula": "Sc8CuTe3", "space_group": "Pm", "property": "Bader charges", "method": {"name": "r²SCAN, with Bader's analysis of the density", "program": "our DFT code", "known_error": "In our tests on over 100 crystals, our DFT code's and VASP's mean charges of an element differed by 0.01 e in the median, and by about 0.3 e at most, in perchlorates, where our DFT code's match a calculation with all the electrons."}, "notes": ["Sites are numbered by element in the order of the structure's list, and are given only where an element's atoms differ by 0.05 e or more.", "A Bader charge is not an oxidation state: in a salt it's usually smaller, and in an alloy it also counts how the atoms share the space.", "Our own script averages the atoms' charges, and gives any maximum of the density on a bond between two like atoms of a non-metal or metalloid to those atoms.", "Electrons between the atoms, as in an electride, count as an atom's unless the density has a maximum there.", "The values leave out spin–orbit coupling."], "caution": "The crystal's structure or ground state is in some doubt; see the notes after the results.", "values": {"mean_charges_e": {"Sc": 0.96, "Cu": -2.6, "Te": -1.7}, "charges_of_unlike_sites_e": {"Sc1": 1.23, "Sc2": 1.23, "Sc3": 0.57, "Sc4": 1.08, "Sc5": 0.75, "Sc6": 1.41, "Sc7": 0.58, "Sc8": 0.98, "Sc9": 1.33, "Sc10": 0.76, "Sc11": 0.98, "Sc12": 0.43, "Sc13": 1.01, "Sc14": 1.41, "Sc15": 0.96, "Sc16": 1.1, "Sc17": 0.26, "Sc18": 1.23, "Sc19": 1.18, "Sc20": 0.44, "Sc21": 1.06, "Sc22": 0.76, "Sc23": 1.35, "Sc24": 0.97, "Te1": -1.61, "Te2": -1.7, "Te3": -1.7, "Te4": -1.63, "Te5": -1.71, "Te6": -1.61, "Te7": -1.6, "Te8": -1.94, "Te9": -1.77}, "mean_basin_volumes_Å3": {"Sc": 16.8, "Cu": 32.3, "Te": 36.7}}, "structure": {"cell": {"a": 10.73, "b": 3.854, "c": 20.099, "beta": 90.28}, "sites": [["Sc", "1a", 0, 0, 0], ["Sc", "1a", 0.0082, 0, 0.5018], ["Sc", "1a", 0.1463, 0, 0.2382], ["Sc", "1a", 0.2903, 0, 0.8867], ["Sc", "1a", 0.3181, 0, 0.0929], ["Sc", "1a", 0.3774, 0, 0.7097], ["Sc", "1a", 0.4188, 0, 0.3407], ["Sc", "1a", 0.5684, 0, 0.8395], ["Sc", "1a", 0.65, 0, 0.1965], ["Sc", "1a", 0.6887, 0, 0.5952], ["Sc", "1a", 0.7267, 0, 0.3951], ["Sc", "1a", 0.8652, 0, 0.7361], ["Sc", "1b", 0.0737, 0.5, 0.1232], ["Sc", "1b", 0.1321, 0.5, 0.7541], ["Sc", "1b", 0.1902, 0.5, 0.3694], ["Sc", "1b", 0.2186, 0.5, 0.5772], ["Sc", "1b", 0.3643, 0.5, 0.2233], ["Sc", "1b", 0.4987, 0.5, 0.9606], ["Sc", "1b", 0.5074, 0.5, 0.463], ["Sc", "1b", 0.6431, 0.5, 0.7278], ["Sc", "1b", 0.7931, 0.5, 0.0746], ["Sc", "1b", 0.819, 0.5, 0.8691], ["Sc", "1b", 0.8847, 0.5, 0.2533], ["Sc", "1b", 0.9419, 0.5, 0.6244], ["Cu", "1a", 0.1136, 0, 0.6551], ["Cu", "1a", 0.901, 0, 0.1525], ["Cu", "1b", 0.3968, 0.5, 0.8093], ["Te", "1a", 0.0254, 0, 0.8552], ["Te", "1a", 0.2896, 0, 0.4695], ["Te", "1a", 0.7164, 0, 0.9672], ["Te", "1a", 0.9819, 0, 0.3556], ["Te", "1b", 0.2164, 0.5, 0.9946], ["Te", "1b", 0.483, 0.5, 0.6083], ["Te", "1b", 0.5258, 0.5, 0.1054], ["Te", "1b", 0.6153, 0.5, 0.3051], ["Te", "1b", 0.7931, 0.5, 0.498]], "relaxed_in": "r²SCAN", "starting_structure": "a calculated one from the Materials Project"}, "ground_state": {"method": "r²SCAN", "program": "our DFT code", "energy_above_hull_meV_per_atom": 10, "magnetic_order": "ferrimagnetic", "kind_of_order_is_decided_in_this_method": false}, "notes_on_the_results": {"notes": ["The remaining notes are on the crystal's structure and ground state.", "The magnetic order is undecided, since the lowest states are too close to rank with confidence. DFT often gives a metal weak moments that the real one lacks, so this one's may not be real."]}, "run_times": {"this_property": ["Our DFT code, r²SCAN single point with Bader charges (36 atoms, 120 k-points, spin-polarised): 70 min on 16 vCPUs (Intel Xeon)."]}}